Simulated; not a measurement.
{"formula": "Ca2Pd3In5", "space_group": "Cmc2_1", "property": "orbital make-up of the electronic states", "method": {"name": "r²SCAN, with Löwdin's projections of the states", "program": "our DFT code", "known_error": "In our tests on 61 crystals, our DFT code and VASP agreed within 0.05 eV on a centre and 1 point on a share nine times in ten, but another choice of orbitals often changes a share by 10 to 60% of itself, and typically moves a centre by 0.1 eV, or by 0.3 for an early metal's d and 0.7 for a metal's p."}, "notes": ["Our DFT code projects the states on free atoms' orbitals, made orthogonal by Löwdin's method, and our own script averages over energy, so counts and shares are approximate.", "A shell's centre is the mean energy of the middle 80% of its filled states, over all its element's atoms, and its marks are the means around their 10% and 90% points. Its count includes its share of the bonds, so a formally empty shell has one too.", "Energies are from the Fermi level, and states are counted down to −12 eV, or −17 for In 5s and In 5p. A shell may have gaps between its marks, so its centre is a mean and needn't be a level. Weight in a distant band can pull a mark far out, and the centre too.", "Densities of states are of both spins, and are converged to about 5%, except beside narrow peaks and in dips. Those at the Fermi level are averaged over about 0.1 eV, so beside a steep edge they take in its tail.", "The rest of the states lies in shells that aren't named, such as most elements' outer s, or in no orbital, as between the atoms. Most metals' empty p shells aren't projected on, so their neighbours' counts and shares take in part of that weight.", "The empty d shell of Ca is projected on for the shares, and not for the counts.", "The d shell of Ca is wide enough to take in part of the neighbours' states, so its weight at the Fermi level can be too high.", "These states are calculated without spin–orbit coupling, which would split In 5p."], "values": {"filled_shells": {"Pd 4d": {"electrons_per_atom": 9.4, "centre_eV": -3.16, "lower_mark_eV": -4.2, "upper_mark_eV": -2.1}, "In 5s": {"electrons_per_atom": 1.2, "centre_eV": -5.56, "lower_mark_eV": -8.0, "upper_mark_eV": -1.4}, "In 5p": {"electrons_per_atom": 2.2, "centre_eV": -2.73, "lower_mark_eV": -6.4, "upper_mark_eV": -0.4}}, "states_at_the_fermi_level_per_eV_per_atom": 0.46, "mean_states_per_eV_per_atom_in_ranges_from_the_fermi_level": {"−1.5 to 0 eV": 0.43, "−0.3 to 0 eV": 0.48, "0 to 0.3 eV": 0.46, "0 to 1.5 eV": 0.37}, "shares_at_the_fermi_level_percent": {"In 5p": 55, "Ca 3d": 16, "Pd 4d": 14, "In 5s": 8, "the rest": 7}, "states_at_the_fermi_level_per_eV_per_atom_of_its_element": {"Ca 3d": 0.37, "Pd 4d": 0.21, "In 5s": 0.074, "In 5p": 0.51}}, "structure": {"cell": {"a": 4.522, "b": 26.462, "c": 7.363}, "sites": [["Ca", "4a", 0, 0.0235, 0], ["Ca", "4a", 0, 0.3244, 0.0829], ["Pd", "4a", 0, 0.1096, 0.7578], ["Pd", "4a", 0, 0.2714, 0.5958], ["Pd", "4a", 0, 0.4522, 0.7855], ["In", "4a", 0, 0.0986, 0.3773], ["In", "4a", 0, 0.2063, 0.8892], ["In", "4a", 0, 0.2093, 0.2939], ["In", "4a", 0, 0.3752, 0.5228], ["In", "4a", 0, 0.4481, 0.1703]], "relaxed_in": "r²SCAN", "starting_structure": "a calculated one from the Alexandria database"}, "ground_state": {"method": "r²SCAN", "program": "our DFT code", "energy_above_hull_meV_per_atom": 37, "magnetic_order": "none"}, "notes_on_the_results": {"notes": ["Within 1.5 eV of the Fermi level the density of states, per eV and atom and averaged over about 0.1 eV, is highest (0.49) at −0.15 eV. Within 1.5 eV of the Fermi level it is lowest (0.25) at the upper end of that range."]}, "run_times": {"this_property": ["Our DFT code, r²SCAN single point with density of states, 2 runs (20 atoms, 320 k-points, 2,025-point k-mesh for the density of states): 4.3 to 14 min each on 16 vCPUs.", "Of these, the runs added for the analysis of the shells (methods run: r²SCAN) used 3.7 vCPU-hours.", "Of these, the runs added for the analysis of the Fermi level (methods run: r²SCAN) used 70 vCPU-minutes.", "A calculation may also rest on runs that weren't added for it."]}}